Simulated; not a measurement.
{"formula": "Ni2P2O7", "space_group": "C2/m", "property": "altermagnetism and spin splitting", "method": {"name": "r²SCAN+U (U = 2.4 eV on Ni)", "program": "dft", "known_error": "Its classing of a given order agreed with a second analysis for all 137 antiferromagnets in our tests, so it is as sure as the calculated order and structure."}, "notes": ["The remaining notes are on the crystal's structure and ground state.", "A real form can lie above another if it is made at high pressure or temperature. DFT can also misrank two forms, as r²SCAN puts rutile above anatase, and hcp Co above bcc.", "In our tests on oxides of divalent Mn or Ni, the gap in r²SCAN with a U was mostly too narrow, by up to 1.8 eV.", "r²SCAN+U can choose the wrong magnetic order, or give one to a crystal that really has none."], "structure": {"cell": {"a": 6.434, "b": 8.254, "c": 4.472, "beta": 102.87}, "sites": [["Ni", "4g", 0, 0.3135, 0], ["P", "4i", 0.2206, 0, 0.4079], ["O", "2c", 0, 0, 0.5], ["O", "4i", 0.3796, 0, 0.7171], ["O", "8j", 0.2298, 0.154, 0.2234]], "relaxed_in": "r²SCAN+U (U = 2.4 eV on Ni)", "starting_structure": "a calculated one from the Materials Project"}, "values": {"is_altermagnet": false, "largest_spin_moment_within_a_sphere_μB": 1.74}, "ground_state": {"method": "r²SCAN+U", "program": "dft", "energy_above_hull_meV_per_atom": 10, "magnetic_order": "antiferromagnetic"}, "notes_on_the_results": {"notes": ["In the calculated order, spins are parallel out to 3.08 Å, and opposed in all of the Ni–Ni pairs at 3.38 Å and in none at 4.47 Å. The real crystal's pattern can be another.", "It isn't an altermagnet, since a translation takes one spin's atoms to the other's, which makes the two spins' bands the same at every k-point. None of the orders that were searched is one.", "The remaining notes are on the crystal's structure and ground state.", "The crystal lies 10 meV per atom above another structure of this formula, a measured one (COD 1007247) in space group P2_1/c."]}}